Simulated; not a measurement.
{"series": "Decomposition of MF2 in the gas", "what_changes": "the metal M", "about": "These values are gathered from the members' own records, and the series may have further members that aren't given here. A pair of members is compared in the methods that have both. The methods disagree on it if two put it in opposite orders, each by more than any stated margin, and it's otherwise too close to tell if one is within that margin. Signs are counted likewise. A percentage is null where the mean size is within the margin. Agreement between methods doesn't show that they're right.", "quantities": [{"quantity": "log10 of the forward rate per second of the first step of decomposition, or of a ceiling on it, at 300 °C", "methods_and_checks": ["Single points in Gaussian bases in the DFT code, on PBE0-D3(BJ) structures, for the single steps that a search with the learned potential OrbMol-v2 found likeliest. Saddles have transition-state theory's rates, and bonds that break without one a ceiling, from rejoining at every collision. The rates are for 10 Pa of the vapour in 100 Pa of N2, and are forward ones alone, so less is lost where the products rejoin. Surfaces, chains and routes of several steps aren't counted, and can be far faster. Against 5 measured rates of silanes' and aluminium alkyls' eliminations at high pressure, the rates were off by a mean factor of 18.1 in ωB97M-V, 19.8 in PBE0-D3(BJ) and 86.0 in r²SCAN-D4. As free-energy barriers, in ωB97M-V, 8 differences between them of over 0.2 eV (0.68 on average) were 29% off, and 100% had the right sign. So ωB97M-V missed our pass mark (tenfold, with differences under 50% off and 85% right in sign). No transition metal's rate was checked, nor the slowing at low pressure."], "members": [{"member": "CoF2", "note": "In ωB97M-V at 300 °C the fastest is CoF2 → CoF + F, which has only a ceiling. It's for single molecules, with no oligomer counted. Its own record has doubts.", "ωB97M-V": -35.7, "PBE0-D3(BJ)": -35.9, "r²SCAN-D4": -36.5, "ωB97M(2)": -35.5, "CCSD(T)": -38.8}, {"member": "NiF2", "note": "In ωB97M-V at 300 °C the fastest is NiF2 → NiF + F, which has only a ceiling. It's for single molecules, with no oligomer counted. Its own record has doubts.", "ωB97M-V": -32.6, "PBE0-D3(BJ)": -32.6, "r²SCAN-D4": -35.3, "ωB97M(2)": -31.3, "CCSD(T)": -34.7}, {"member": "ZnF2", "note": "In ωB97M-V at 300 °C the fastest is ZnF2 → ZnF + F, which has only a ceiling. It's for single molecules, with no oligomer counted.", "ωB97M-V": -33.8, "PBE0-D3(BJ)": -32.4, "r²SCAN-D4": -33.5, "ωB97M(2)": -33.7, "CCSD(T)": -34.5}, {"member": "PtF2", "note": "In ωB97M-V at 300 °C the fastest is PtF2 → PtF + F, which has only a ceiling. It's for single molecules, with no oligomer counted. Its own record has doubts.", "ωB97M-V": -26.3, "PBE0-D3(BJ)": -27.6, "r²SCAN-D4": -32.3, "ωB97M(2)": -27.2, "CCSD(T)": -28.0}], "agreement": {"margin": 0.5, "all methods": {"on_each_member's_sign": {"agree": 4, "disagree": 0}, "on_each_pair's_order": {"agree": 5, "disagree": 1}}, "PBE0-D3(BJ) against ωB97M-V": {"on_each_member's_sign": {"agree": 4, "disagree": 0}, "on_each_pair's_order": {"agree": 5, "disagree": 0, "too_close_to_tell": 1}, "mean_difference": -0.025, "mean_absolute_difference_as_percent_of_the_mean_size": 2.3, "mean_absolute_difference_in_changes_between_members_as_percent_of_their_mean_size": 28.2}, "r²SCAN-D4 against ωB97M-V": {"on_each_member's_sign": {"agree": 4, "disagree": 0}, "on_each_pair's_order": {"agree": 5, "disagree": 1}, "mean_difference": -2.3, "mean_absolute_difference_as_percent_of_the_mean_size": 7.6, "mean_absolute_difference_in_changes_between_members_as_percent_of_their_mean_size": 70.7}, "ωB97M(2) against ωB97M-V": {"on_each_member's_sign": {"agree": 4, "disagree": 0}, "on_each_pair's_order": {"agree": 6, "disagree": 0}, "mean_difference": 0.175, "mean_absolute_difference_as_percent_of_the_mean_size": 1.9, "mean_absolute_difference_in_changes_between_members_as_percent_of_their_mean_size": 22.8}, "CCSD(T) against ωB97M-V": {"on_each_member's_sign": {"agree": 4, "disagree": 0}, "on_each_pair's_order": {"agree": 5, "disagree": 0, "too_close_to_tell": 1}, "mean_difference": -1.9, "mean_absolute_difference_as_percent_of_the_mean_size": 5.9, "mean_absolute_difference_in_changes_between_members_as_percent_of_their_mean_size": 25.9}}}]}